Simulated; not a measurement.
{"formula": "RuPdPt14", "space_group": "P4/mmm", "property": "band gap", "method": {"name": "HSE06, without phonons or spin–orbit coupling", "program": "dft", "known_error": "In our tests HSE06 closed several narrow gaps, of up to 0.3 eV, and an optical one of 0.75 eV. A zero can also be false where the real crystal has a lower symmetry."}, "notes": ["The remaining notes are on the crystal's structure and ground state.", "The magnetic orders were compared without spin–orbit coupling, which is strong on Ru, and can change which is lowest.", "r²SCAN can give a metal moments that are too large, or that the real one lacks, and can choose the wrong order."], "caution": "Some of these results are doubtful; see the notes after them.", "structure": {"cell": {"a": 5.561, "c": 7.857}, "sites": [["Ru", "1a", 0, 0, 0], ["Pd", "1c", 0.5, 0.5, 0], ["Pt", "1b", 0, 0, 0.5], ["Pt", "1d", 0.5, 0.5, 0.5], ["Pt", "2e", 0, 0.5, 0.5], ["Pt", "2f", 0, 0.5, 0], ["Pt", "8r", 0.2482, 0.2482, 0.2464]], "relaxed_in": "r²SCAN", "starting_structure": "a calculated one from the Alexandria database"}, "values": {"band_gap_eV": 0.0}, "ground_state": {"method": "r²SCAN", "program": "dft", "energy_above_hull_meV_per_atom": 4, "band_gap_eV": 0.0, "band_gap_with_spin_orbit_eV": 0.0, "magnetic_order": "antiferromagnetic"}, "notes_on_the_results": {"notes": ["The moments change markedly in HSE06: one on Ru is 2.54 μB, against 1.67 μB in r²SCAN.", "In a metal a hybrid usually overstates the moments of d electrons, so the larger moment needn't be the right one."]}, "run_times": {"this_property": ["HSE06 single point with band energies (32 atoms, 3×3×3 k-mesh, bands at 3 k-points, spin-polarised): 7.3 min on 32 vCPUs (Intel Xeon).", "HSE06 single point (32 atoms, 3×3×3 k-mesh, spin-polarised): 3.3 min on 32 vCPUs (Intel Xeon).", "Together these used 5.6 vCPU-hours."]}}